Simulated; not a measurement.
{"formula": "LaHoPdSe3", "space_group": "P2_1/m", "property": "orbital make-up of the electronic states", "method": {"name": "r²SCAN, with Löwdin's projections of the states", "program": "our DFT code", "known_error": "In our tests on 61 crystals, our DFT code and VASP agreed within 0.05 eV on a centre and 1 point on a share nine times in ten, but another choice of orbitals often changes a share by 10 to 60% of itself, and typically moves a centre by 0.1 eV, or by 0.3 for an early metal's d and 0.7 for a metal's p."}, "notes": ["Our DFT code projects the states on free atoms' orbitals, made orthogonal by Löwdin's method, and our own script averages over energy, so counts and shares are approximate.", "A shell's centre is the mean energy of the middle 80% of its filled states, over all its element's atoms, and its marks are the means around their 10% and 90% points. Its count includes its share of the bonds, so a formally empty shell has one too.", "The shares of the highest filled and the lowest empty state are means over any states that are degenerate with them. Those within 0.3 eV can differ, since a flatter band nearby can outweigh that state.", "The rest of the states lies in shells that aren't named, such as most elements' outer s, or in no orbital, as between the atoms. Most metals' empty p shells aren't projected on, so their neighbours' counts and shares take in part of that weight.", "The d shells of La and Ho are wide enough to take in part of the neighbours' states, so their weight in the filled states can be too high.", "The f shell of La is empty in the free atom, so its count is mixed in from other states, and its weight in the filled states depends much on the projection.", "r²SCAN puts the empty f levels of La too low, so their share of the lowest empty states can be too high.", "These states are calculated without spin–orbit coupling, which would split Se 4p.", "The remaining notes are on the crystal's structure and ground state.", "Ho is calculated as trivalent, with its 4f electrons held in the core, so their moment and levels are left out. Its PAW file is pslibrary's, regenerated with an added f projector that was set by agreement with VASP."], "caution": "The crystal's structure or ground state is in some doubt; see the notes after the results.", "values": {"filled_shells": {"La 5d": {"electrons_per_atom": 1.8, "centre_eV": null, "lower_mark_eV": null, "upper_mark_eV": -1.0}, "La 4f": {"electrons_per_atom": 0.2, "centre_eV": -2.13, "lower_mark_eV": -4.1, "upper_mark_eV": -0.5}, "Ho 5d": {"electrons_per_atom": 1.9, "centre_eV": null, "lower_mark_eV": null, "upper_mark_eV": -1.3}, "Pd 4d": {"electrons_per_atom": 9.3, "centre_eV": -2.22, "lower_mark_eV": -4.2, "upper_mark_eV": -0.8}, "Se 4p": {"electrons_per_atom": 4.6, "centre_eV": -3.38, "lower_mark_eV": -4.8, "upper_mark_eV": -1.4}}, "shares_within_0.3_eV_of_the_valence_band_top_percent": {"Pd 4d": 45, "Se 4p": 40, "La 5d": 8, "La 4f": 4, "Ho 5d": 2, "the rest": 2}, "shares_within_0.3_eV_of_the_conduction_band_bottom_percent": {"La 5d": 37, "Ho 5d": 32, "Se 4p": 9, "Pd 4d": 7, "La 4f": 3, "the rest": 13}, "shares_of_the_highest_filled_state_percent": {"Se 4p": 49, "Pd 4d": 40, "La 4f": 5, "La 5d": 5, "Ho 5d": 1, "the rest": 1}, "shares_of_the_lowest_empty_state_percent": {"La 5d": 37, "Ho 5d": 36, "Se 4p": 7, "Pd 4d": 7, "La 4f": 2, "the rest": 11}}, "structure": {"cell": {"a": 7.745, "b": 4.039, "c": 9.597, "beta": 104.58}, "sites": [["La", "2e", 0.2262, 0.25, 0.2948], ["Ho", "2e", 0.6933, 0.25, 0.1728], ["Pd", "2e", 0.0951, 0.25, 0.5969], ["Se", "2e", 0.06, 0.25, 0.8537], ["Se", "2e", 0.5787, 0.25, 0.8586], ["Se", "2e", 0.7089, 0.25, 0.4659]], "relaxed_in": "r²SCAN", "starting_structure": "a calculated one from the Alexandria database"}, "ground_state": {"method": "r²SCAN", "program": "our DFT code", "energy_above_hull_meV_per_atom": 25, "magnetic_order_without_4f_moments": "none"}, "notes_on_the_results": {"notes": ["Part of La 5d lies far down, among the s bands, which pull its lower mark down to −10.5 eV, and can pull its centre too, which comes out at −3.66 eV, so neither is given as a value.", "Part of Ho 5d lies far down, among the s bands, which pull its lower mark down to −11.3 eV, and can pull its centre too, which comes out at −3.87 eV, so neither is given as a value.", "Energies are from the valence-band top, and states are counted down to −12 eV, or −17 for La 5d, Ho 5d and Se 4p. A shell may have gaps between its marks, so its centre is a mean and needn't be a level. Weight in a distant band can pull a mark far out, and the centre too.", "The remaining notes are on the crystal's structure and ground state.", "In r²SCAN, a gap as narrow as this crystal's is often half the real one, or less."]}, "run_times": {"this_property": ["Our DFT code, r²SCAN single point with density of states (12 atoms, 112 k-points, 672-point k-mesh for the density of states): 74 s on 16 vCPUs (Intel Xeon)."]}}